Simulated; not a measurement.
{"formula": "Y3Pt3Al8", "space_group": "C2/m", "property": "relaxed structure and formation energy", "method": {"name": "r²SCAN", "program": "dft", "known_error": "On alloys and other crystals with few anions or none in our tests, it missed measured formation enthalpies by 0.05 eV per atom and volumes by 1.5% on average. Its competing phases and elements may have used any of our builds. Put on one zero, their energies agreed within 0.13 meV per atom in nine of ten, but about one magnetic run in fifty ended in another state."}, "notes": ["A learned potential took the relaxation's first steps, and DFT finished it. No distortion of lower symmetry was looked for, except any that an order of spins or orbitals brings, so the crystal may be unstable against one.", "The values with spin–orbit coupling rest on a further run, with no atom moved. All the others leave it out.", "The hull is built from a list of measured and predicted phases of these elements, in the same method. Most of those were relaxed by a learned potential and then loosely by DFT, which in a few left the potential's cell as it was.", "In our tests the cohesive energies of 22 transition metals missed by 0.4 eV per atom on average, and a compound carries its elements' errors in proportion.", "The states at the Fermi level are averaged over about 0.1 eV.", "A label such as Y1 counts that element's sites, in the structure's order.", "The formation energy is relative to hcp Y (ferromagnetic in r²SCAN, unlike the real metal; the moments lower that metal by about 40 meV per Y atom), fcc Pt and fcc Al.", "Our list of phases has no other structure of this formula, so none was compared."], "values": {"formation_energy_eV_per_atom": -0.92, "energy_above_hull_meV_per_atom": 64, "cohesive_energy_eV_per_atom": 5.07, "band_gap_eV": 0.0, "states_at_fermi_level_per_eV_per_atom": 0.31, "unenhanced_sommerfeld_coefficient_mJ_per_K2_per_mol_of_atoms": 0.73, "density_g_per_cm3": 6.95, "volume_Å3_per_atom": 18.24, "magnetic_order": "none", "formation_energy_with_spin_orbit_eV_per_atom": -0.914, "band_gap_with_spin_orbit_eV": 0.0, "states_at_fermi_level_with_spin_orbit_per_eV_per_atom": 0.32, "dimensions_of_bonding": 3, "is_polar": false, "nearest_neighbours_Å": {"Pt–Al": 2.52, "Y–Al": 3.0, "Y–Pt": 3.13}, "neighbours": {"Y1": "4 Pt at 3.15 Å, 8 Al (4 at 3.16, 2 at 3.19 and 2 at 3.24 Å) and 2 Y at 3.64 Å", "Y2": "11 Al at 3.00 to 3.44 Å, 5 Pt (2 at 3.13, 1 at 3.46 and 2 at 3.48 Å) and 1 Y at 3.64 Å", "Pt1": "8 Al (2 at 2.57, 4 at 2.67 and 2 at 2.79 Å) and 4 Y at 3.48 Å", "Pt2": "5 Al at 2.52 to 2.64 Å and 4 Y (2 at 3.13 and 2 at 3.15 Å)", "Al1": "1 Pt at 2.57 Å, 5 Al (2 at 2.64, 1 at 2.80 and 2 at 2.84 Å) and 4 Y (2 at 3.04, 1 at 3.19 and 1 at 3.25 Å)", "Al2": "4 Pt (2 at 2.54, 1 at 2.64 and 1 at 2.79 Å), 2 Al at 2.91 Å and 4 Y (2 at 3.09, 1 at 3.18 and 1 at 3.24 Å)", "Al3": "1 Pt at 2.53 Å, 4 Al (2 at 2.64, 1 at 2.72 and 1 at 2.80 Å) and 5 Y (2 at 3.00, 2 at 3.16 and 1 at 3.44 Å)", "Al4": "3 Pt (1 at 2.52 and 2 at 2.67 Å), 6 Al at 2.72 to 3.10 Å and 2 Y at 3.09 and 3.16 Å"}, "shortest_distances_of_other_pairs_Å": {"Pt–Pt": 3.93}, "lowest_mixture_of_other_formulas": [{"formula": "YPtAl2", "space_group": "Cmcm", "share_of_atoms": 0.536, "formation_energy_eV_per_atom": -1.08, "structure_is_by_analogy": true}, {"formula": "Y4Pt9Al24", "space_group": "P-1", "share_of_atoms": 0.33, "formation_energy_eV_per_atom": -0.993, "structure_is_by_analogy": true}, {"formula": "YAl2", "space_group": "Fd-3m", "share_of_atoms": 0.134, "formation_energy_eV_per_atom": -0.581, "structure_is_from": "the Materials Project"}], "energy_above_that_mixture_meV_per_atom": 64}, "structure": {"cell": {"a": 15.657, "b": 4.358, "c": 9.227, "beta": 125.8}, "sites": [["Y", "2a", 0, 0, 0], ["Y", "4i", 0.2866, 0, 0.293], ["Pt", "2c", 0, 0, 0.5], ["Pt", "4i", 0.353, 0, 0.9954], ["Al", "4i", 0.1348, 0, 0.4258], ["Al", "4i", 0.1524, 0, 0.8691], ["Al", "4i", 0.3479, 0, 0.7165], ["Al", "4i", 0.4948, 0, 0.3268]], "relaxed_in": "r²SCAN", "before_relaxation": {"source": "a calculated one from the Alexandria database", "space_group": "C2/m", "cell": {"a": 15.696, "b": 4.379, "c": 9.289, "beta": 125.87}, "sites": [["Y", "2a", 0, 0, 0], ["Y", "4i", 0.287, 0, 0.2929], ["Pt", "2c", 0, 0, 0.5], ["Pt", "4i", 0.353, 0, 0.9953], ["Al", "4i", 0.1353, 0, 0.4258], ["Al", "4i", 0.1514, 0, 0.8675], ["Al", "4i", 0.348, 0, 0.7171], ["Al", "4i", 0.4954, 0, 0.3274]]}}, "notes_on_the_results": {"notes": ["No lower state came from starting with parallel or opposed spins."]}, "run_times": {"relaxation_and_ground_state": ["The learned potential PET-MAD, first guess at the structure, which DFT may not use (14 atoms): 11 s on 4 vCPUs (AMD EPYC).", "r²SCAN single point, 4 runs (14 atoms): from 11 s (135 k-points, light settings) to 20 s (40 k-points, spin-polarised) on 4 vCPUs (AMD EPYC), summing to 64 s.", "r²SCAN single point, 9 runs: from 9 s (14 atoms, 135 k-points, spin-polarised, light settings) to 25 s (28 atoms, 72 k-points, spin-polarised, light settings) on 16 vCPUs (AMD EPYC), summing to 2.1 min.", "r²SCAN relaxation (14 atoms, 144 k-points, 5 steps): 9 s on 16 vCPUs (AMD EPYC).", "r²SCAN single point with band energies (14 atoms, 189 k-points, bands at 270 k-points): 20 s on 16 vCPUs (AMD EPYC).", "r²SCAN single point with density of states (14 atoms, 108 k-points, 864-point k-mesh for the density of states): 14 s on 16 vCPUs (AMD EPYC).", "r²SCAN+SOC single point with density of states (14 atoms, 108 k-points, 864-point k-mesh for the density of states): 40 s on 16 vCPUs (AMD EPYC).", "Together these used 61 vCPU-minutes."]}}